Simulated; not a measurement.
{"formula": "FrMnAs", "space_group": "P4/nmm", "property": "electric field gradients and quadrupole couplings", "method": {"name": "r²SCAN+rVV10", "program": "dft", "known_error": "In our tests on 74 crystals, none a known magnet or with a U, 83 quadrupole couplings lay typically 10% from the measured ones, but small ones can be far off, and in four salts with nearly degenerate d orbitals Fe's Mössbauer splittings were mostly 1.6 to 3 times too large."}, "notes": ["The gradients are for atoms at rest. Vzz is the tensor's principal value of largest size. A coupling is the size of eQVzz/h, for the isotope's tabulated quadrupole moment Q (Stone, IAEA, INDC(NDS)-0833, 2021).", "We haven't compared a gradient at Fr with measurement, so the known error doesn't cover it.", "The gradients are those of the magnetic state, whose order, uneven filling of the orbitals or slight distortion can give a site a gradient or an asymmetry that the structure's symmetry forbids. Where it makes a site's atoms differ, the largest is given. An NQR line leaves out the hyperfine field of that order, which would split it.", "The values leave out spin–orbit coupling.", "The remaining notes are on the crystal's structure and ground state.", "Nearly all the compounds of Fr from which the hull is built are copies of like elements' compounds, so a missing competing phase is likelier than usual.", "Without a U, the gap in r²SCAN+rVV10 of a compound with moments on an open d shell can be several times too narrow.", "r²SCAN+rVV10 can choose the wrong magnetic order, or give one to a crystal that really has none."], "values": {"sites": {"Fr": {"Vzz_1e21_V_per_m2": 4.61, "asymmetry": 0.0}, "Mn": {"Vzz_1e21_V_per_m2": 2.61, "asymmetry": 0.0, "isotope": "55Mn", "quadrupole_coupling_size_MHz": 20.8, "highest_NQR_line_MHz": 6.25}, "As": {"Vzz_1e21_V_per_m2": -0.3, "asymmetry": 0.0, "Vzz_axis": "along c", "isotope": "75As", "quadrupole_coupling_size_MHz": 2.25, "highest_NQR_line_MHz": 1.13}}}, "structure": {"origin_choice": 2, "cell": {"a": 4.384, "c": 9.297}, "sites": [["Fr", "2c", 0.25, 0.25, 0.3459], ["Mn", "2a", 0.75, 0.25, 0], ["As", "2c", 0.25, 0.25, 0.8506]], "relaxed_in": "r²SCAN+rVV10", "starting_structure": "a guess, made by putting other elements into another crystal's structure, with its cell estimated from like compounds, by learned potentials and a fit to DFT's volumes"}, "ground_state": {"method": "r²SCAN+rVV10", "program": "dft", "energy_above_hull_meV_per_atom": 0, "magnetic_order": "antiferromagnetic"}, "notes_on_the_results": {"notes": ["By Löwdin's projections, As's p orbital along the axis of Vzz holds 1.57 electrons, and the two across it 1.52 each on average. These counts move charge from anions to cations, so they compare only between sites with like neighbours, and to about 0.03 electron. In our tests an imbalance of under 0.2 electron followed the gradient poorly."]}, "run_times": {"this_property": ["r²SCAN+rVV10 single point with electric field gradients (12 atoms, 100 k-points, spin-polarised): 62 s on 4 vCPUs (Intel Xeon).", "r²SCAN+rVV10 single point (12 atoms, 100 k-points, spin-polarised): 77 s on 4 vCPUs (Intel Xeon).", "Together these used 9.3 vCPU-minutes."]}}